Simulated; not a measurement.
{"formula": "CeNiGa", "space_group": "P-62m", "property": "orbital make-up of the electronic states", "method": {"name": "r²SCAN, with Löwdin's projections of the states", "program": "our DFT code", "known_error": "In our tests on 61 crystals, our DFT code and VASP agreed within 0.05 eV on a centre and 1 point on a share nine times in ten, but another choice of orbitals often changes a share by 10 to 60% of itself, and typically moves a centre by 0.1 eV, or by 0.3 for an early metal's d and 0.7 for a metal's p."}, "notes": ["Our DFT code projects the states on free atoms' orbitals, made orthogonal by Löwdin's method, and our own script averages over energy, so counts and shares are approximate.", "A shell's centre is the mean energy of the middle 80% of its filled states, over all its element's atoms, and its marks are the means around their 10% and 90% points. Its count includes its share of the bonds, so a formally empty shell has one too.", "Energies are from the Fermi level, and states are counted down to −12 eV, or −17 for Ce 5d, Ga 4s and Ga 4p. A shell may have gaps between its marks, so its centre is a mean and needn't be a level. Weight in a distant band can pull a mark far out, and the centre too.", "Densities of states are of both spins, and are converged to about 5%, except beside narrow peaks and in dips. Those at the Fermi level are averaged over about 0.1 eV, so beside a steep edge they take in its tail.", "The rest of the states lies in shells that aren't named, such as most elements' outer s, or in no orbital, as between the atoms. Most metals' empty p shells aren't projected on, so their neighbours' counts and shares take in part of that weight.", "The d shell of Ce is wide enough to take in part of the neighbours' states, so its weight in the filled states and at the Fermi level can be too high.", "These states are calculated without spin–orbit coupling, which would split Ce 4f.", "The remaining notes are on the crystal's structure and ground state.", "r²SCAN leaves the 4f electron of trivalent Ce at the Fermi level, which can make an insulator a metal. A partly filled 4f shell has several states in r²SCAN, and a calculation can end in one that is up to 0.1 eV per atom above the lowest."], "structure": {"cell": {"a": 6.858, "c": 3.964}, "sites": [["Ce", "3f", 0.4223, 0, 0], ["Ni", "1a", 0, 0, 0], ["Ni", "2d", "1/3", "2/3", 0.5], ["Ga", "3g", 0.7653, 0, 0.5]], "relaxed_in": "r²SCAN", "starting_structure": "a calculated one from the Materials Project"}, "values": {"filled_shells": {"Ce 5d": {"electrons_per_atom": 2.6, "centre_eV": -2.46, "lower_mark_eV": -5.6, "upper_mark_eV": -0.5}, "Ce 4f": {"electrons_per_atom": 1.1, "centre_eV": -0.88, "lower_mark_eV": -2.5, "upper_mark_eV": -0.1}, "Ni 3d": {"electrons_per_atom": 8.8, "centre_eV": -2.23, "lower_mark_eV": -3.0, "upper_mark_eV": -1.4}, "Ga 4s": {"electrons_per_atom": 1.1, "centre_eV": -6.47, "lower_mark_eV": -8.7, "upper_mark_eV": -2.9}, "Ga 4p": {"electrons_per_atom": 2.1, "centre_eV": -2.49, "lower_mark_eV": -5.8, "upper_mark_eV": -0.5}}, "states_at_the_fermi_level_per_eV_per_atom": 0.64, "mean_states_per_eV_per_atom_in_ranges_from_the_fermi_level": {"−1.5 to 0 eV": 0.78, "−0.3 to 0 eV": 0.62, "0 to 0.3 eV": 0.98, "0 to 1.5 eV": 3.34}, "shares_at_the_fermi_level_percent": {"Ce 4f": 58, "Ce 5d": 22, "Ga 4p": 8, "Ni 3d": 6, "Ga 4s": 1, "the rest": 5}, "states_at_the_fermi_level_per_eV_per_atom_of_its_element": {"Ce 5d": 0.43, "Ce 4f": 1.11, "Ni 3d": 0.12, "Ga 4s": 0.01, "Ga 4p": 0.15}}, "ground_state": {"method": "r²SCAN", "program": "our DFT code", "energy_above_hull_meV_per_atom": 0, "magnetic_order": "none"}, "notes_on_the_results": {"notes": ["Within 1.5 eV of the Fermi level the density of states, per eV and atom and averaged over about 0.1 eV, is highest (9.06) at +0.60 eV. It stays above half of that from +0.33 to +0.78 eV. Within 1.5 eV of the Fermi level it is lowest (0.35) at the upper end of that range."]}, "run_times": {"this_property": ["Our DFT code, r²SCAN single point with density of states (9 atoms, 324 k-points, 2,057-point k-mesh for the density of states): 22 s on 16 vCPUs (AMD EPYC)."]}}